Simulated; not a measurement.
{"property": "capture of carriers at a defect's level", "host": "β-Ga₂O₃", "formula": "Ga2O3", "space_group": "C2/m", "defect": "Fe on a site of Ga next to an interstitial H", "symbol": "Fe_Ga–H_i", "level": "(+2/+1)", "lies_on": "site 2 of Ga's 2 kinds (6 O at a mean 2.00 Å in the crystal)", "series": ["Capture at the levels of Fe_Ga–H_i in β-Ga₂O₃", "Capture at the (+2/+1) level of Fe_Ga in β-Ga₂O₃, alone and with a neighbouring defect", "Capture at the (+2/+1) level of H_i in β-Ga₂O₃, alone and with a neighbouring defect"], "method": "Every value is calculated by DFT, and not measured, in our plane-wave PAW DFT code. Each is under its method's name: the screened hybrid HSE06; DD-r²SCAN, which is r²SCAN with a share of 1/ε∞ = 0.265 of unscreened exact exchange; the middle-range hybrid HISS; or plain r²SCAN, whose gap is too narrow. The cell has 170 sites, on r²SCAN's lattice, with one mean-value k-point and smooth cutoffs centred on 510 eV (HSE06 and HISS) and 540 eV (DD-r²SCAN and r²SCAN). Each charge's start came from a search of many sites, shapes and spins in r²SCAN and HSE06, on an earlier build. HSE06 relaxed those starts. To find two states that a downhill path joins, one charge's structure is then given the other charge and relaxed. Each method relaxed both states at those spins, and followed each along the line through the minima, with closed shells kept unpolarised. Lower electronic states were searched for at both minima's structures, and not at the other points. The points take a looser SCF tolerance than the default, which moved a test's energy by under 0.2 meV. Where the carrier leaves its orbital on the defect, the difference of the two curves is extended as a straight line. Levels have Kumagai and Oba's correction (Phys. Rev. B 89, 195205), and count from that method's own band edges. The ions beyond the cell are added, as a second vibration that a point charge displaces, to the relaxation energies, Huang–Rhys factors, light, barriers and cross-sections. Cross-sections follow Alkauskas, Yan and Van de Walle (Phys. Rev. B 90, 075202), on each method's anharmonic curves. All take HSE06's electron–phonon coupling with the bands within 26 meV of the edge, uncorrected for the cell's charge, and a point charge's Sommerfeld factor at HSE06's harmonic mean mass. That analysis is by our own code. There is no spin–orbit coupling, dispersion term, vibrational entropy or narrowing of the gap by vibrations.", "lab_check": {"result": "This kind missed most of the marks that were set before it was compared with measurements. Only its levels passed. The figures are HSE06's, mostly for Si, Ge and GaN, and no gate oxide or silicon nitride was checked.", "levels": "Passed in HSE06 and DD-r²SCAN, and missed in the other two. 55 of 57 were found, and missed by 0.13 eV on average (10% of the gap), and by up to 0.67. DD-r²SCAN's missed by 0.13, HISS's by 0.18 and r²SCAN's by 0.28. Differences within a host missed by 0.14 eV, which is 90% of their mean size, though those over 0.2 eV had the right sign in 93% of pairs. The only three in oxides (Ga₂O₃ and ZnO) were all about 0.4 eV too shallow (34 to 71% of their depth). HSE06's gaps of GaN and AlN are 8% too narrow, and the other hybrids' 5 to 16% too wide. Oxides' gaps may be further off.", "relaxation_energies": "Missed. 20 were too large by 0.17 eV on average (53% of the measured mean), as an offset and not a factor, and the other hybrids' were larger still. In GaN about 0.07 eV of that comes from how the measured ones are defined. Changes within a host were good to 28%, and those over 0.1 eV had the right sign in 96% of pairs. Ten phonon energies were 37% too low, largely as they leave out the ions beyond the cell.", "light": "Missed. All 16 energies were too low, by 0.45 eV on average (17%; DD-r²SCAN's missed by 12% and HISS's by 11%) and by up to 1.3 in ZnO, though changes over 0.2 eV within a host all had the right sign. Ten widths in GaN were within 11% on average, but their order was unreliable.", "cross_sections": "Missed badly. 30 of 44 got a value. The 16 that release under three times their relaxation energy were off by a median factor of 10, and by up to 10⁵. The other 14 were off by a median factor of about 6,000, and by up to 10¹⁰ or more, nearly all too low, as were all 7 at attractive centres.", "barriers": "Missed. The cross-sections' own had a value for only 11, which missed by 0.02 eV on average, or as much as their size. Of the 16 classical barriers on the curves, 8 were under 0.1 eV, and the rest were 0.12 to 2.3 eV. So a high barrier or a small cross-section here doesn't show that the real capture is slow."}, "known_error": "A random sample, of 69 levels of 25 defects, was repeated in HSE06 in a cell about twice as large, at one k-point. In gaps over 2 eV the levels moved by 0.3% of the gap on average, the relaxation energies by 1.5% of their mean and the barriers by 5% of theirs. In narrower gaps those were 1.3%, 7% and 27%, the last mostly in a few cases. Cross-sections typically moved under twofold, but at worst by over 10⁵ (in Ge). By the later, fuller set of those repeats, about one in nine distances between the minima, and one in seven Huang–Rhys factors, moved by 10% or more. Searching 26 crossings in all coordinates changed their barriers by about 20% of their mean, and lowered 5 by over 0.1 eV. In a small cell, VASP's HSE06 repeated 172 sums of the two relaxation energies to 0.3% of their mean in the wider gaps, and to 0.5% in the narrower. In one more it ended in another electronic state, and was 55% higher. A barrier that rests on an extended curve is rough. Searching 61 defects again, with three times the random moves, found a lower state at 7 of their 183 stable charges (4%).", "definitions": "Q is the mass-weighted distance along the straight line from the higher charge's minimum (x = 0) to the lower's (x = 1). A charge's relaxation energy is its energy at the other's structure above its own minimum. Its phonon energy is from the cell's curvature along Q about that minimum, and its Huang–Rhys factor counts the phonons in its relaxation. A barrier on the curves is the least classical energy at which the two states meet, with the carrier at its band's edge. Tunnelling or a crossing off the line can make a real activation energy far lower, and a repulsive centre's field adds to it. Marcus's is (released − λ)²/4λ, for the mean relaxation energy λ, where the two are within twofold. A capture is inverted if it releases more than the final charge's relaxation energy. Light's energies are vertical ones, between the level and that band's edge. They're given where they lie in the gap and both charges keep the carrier on the defect, and don't show that it glows. A width is at half height, for a Gaussian. It takes one vibration along the line for all those in the cell, and so is narrower than they would give wherever soft and stiff ones both take part. A cross-section is for direct capture by many phonons alone, into one final structure, and is the coefficient over √(3kT/m), with the density-of-states mass. It leaves out capture through excited or hydrogen-like states, other vibrations, Auger capture and light, so a real one can be far larger. The carrier is taken to be in its band, though many oxides trap holes by themselves. A host's atom between the sites, with an empty site beside it, has sometimes just swung aside by about 1 Å, with its bonds whole. A small v is a vacancy.", "notes_with_values_in_HSE06_unless_they_name_another_method": ["In this host HSE06 traps a hole with no defect, about 0.24 eV from its band's edge. So a defect binds one only by as much as its level is deeper than that.", "Some of these results are doubtful; see the notes after them."], "band_gap_eV": {"HSE06": 4.21, "DD-r²SCAN": 5.54, "HISS": 5.39, "r²SCAN": 3.02}, "level_above_valence_band_eV": {"HSE06": 0.32, "DD-r²SCAN": 0.55, "HISS": 0.45, "r²SCAN": 0.16}, "distance_between_the_minima_u½Å": {"HSE06": 1.95, "DD-r²SCAN": 1.88, "HISS": 2.01, "r²SCAN": 1.92}, "longest_move_of_an_atom_Å": {"HSE06": 0.16, "DD-r²SCAN": 0.15, "HISS": 0.16, "r²SCAN": 0.16}, "part_of_each_relaxation_energy_from_ions_beyond_the_cell_eV": 0.3, "states": [{"charge": 2, "net_spin_μB": 4, "structure_in_HSE06": "One H lies between the sites, with 1 O at 1.04 Å. One Fe lies on a 6-fold site of Ga, with 6 O at 1.81 to 2.18 Å. Those two atoms are 2.47 Å apart.", "relaxation_is_a_rough_one_from_an_extended_curve_in": "HSE06, DD-r²SCAN and r²SCAN", "relaxation_energy_eV": {"HSE06": 0.97, "DD-r²SCAN": 0.93, "HISS": 1.03, "r²SCAN": 0.94}, "phonon_energy_meV": {"HSE06": 42, "DD-r²SCAN": 42, "HISS": 44, "r²SCAN": 40}, "Huang_Rhys_factor": {"HSE06": 20.0, "DD-r²SCAN": 19.0, "HISS": 20.0, "r²SCAN": 20.0}}, {"charge": 1, "net_spin_μB": 5, "structure_in_HSE06": "One H lies between the sites, with 1 O at 1.05 Å. One Fe lies on a 6-fold site of Ga, with 6 O at 1.92 to 2.17 Å and 1 H at 2.49 Å. Those two atoms are 2.49 Å apart.", "relaxation_energy_eV": {"HSE06": 1.22, "DD-r²SCAN": 1.2, "HISS": 1.35, "r²SCAN": 1.1}, "phonon_energy_meV": {"HSE06": 43, "DD-r²SCAN": 44, "HISS": 45, "r²SCAN": 41}, "Huang_Rhys_factor": {"HSE06": 25.0, "DD-r²SCAN": 24.0, "HISS": 27.0, "r²SCAN": 23.0}}], "electron_capture": {"reaction": "Fe_Ga–H_i(+2) + e⁻ → Fe_Ga–H_i(+1)", "centre": "attractive", "energy_released_eV": {"HSE06": 3.89, "DD-r²SCAN": 4.99, "HISS": 4.94, "r²SCAN": 2.86}, "Marcus's_barrier_eV": {"HSE06": 1.77, "DD-r²SCAN": "over 2.5", "HISS": "over 2.5", "r²SCAN": 0.83}, "emitted_light_eV": {"HSE06": 2.66, "DD-r²SCAN": 3.8, "HISS": 3.6, "r²SCAN": 1.76}, "its_width_at_0_K_eV": {"HSE06": 0.63, "DD-r²SCAN": 0.63, "HISS": 0.67, "r²SCAN": 0.59}, "doubts_on_the_cross_section": "In HSE06 the capture releases over three times its relaxation energy, where one vibration gives far too little, and other routes usually take over. The coupling along the line is very weak, as it is where symmetry forbids it, so other vibrations, or a band just past the edge, may carry the capture. An attractive centre often captures much faster through its hydrogen-like states.", "direct_multiphonon_cross_section_at_300_K_cm²": {"HSE06": "under 1e-24", "DD-r²SCAN": "under 1e-24", "HISS": "under 1e-24", "r²SCAN": 5.3e-24}, "in_HSE06": {"coupling_eV_per_u½Å": 0.0005, "coupling_taken_at": "Fe_Ga–H_i(+2)", "Sommerfeld_factor_at_300_K": 15.0}}, "hole_capture": {"reaction": "Fe_Ga–H_i(+1) + h⁺ → Fe_Ga–H_i(+2)", "centre": "repulsive", "energy_released_eV": {"HSE06": 0.32, "DD-r²SCAN": 0.55, "HISS": 0.45, "r²SCAN": 0.16}, "barrier_rests_on_an_extended_curve_in": "DD-r²SCAN and r²SCAN", "barrier_on_the_curves_eV": {"DD-r²SCAN": 0.05}, "Marcus's_barrier_eV": {"HSE06": 0.14, "DD-r²SCAN": 0.06, "HISS": 0.12, "r²SCAN": 0.18}, "absorbed_light_that_frees_the_carrier_eV": {"HSE06": 1.55, "DD-r²SCAN": 1.74, "HISS": 1.79, "r²SCAN": 1.26}, "doubts_on_the_cross_section": "A point charge overstates the repulsion of so heavy or weakly screened a carrier.", "direct_multiphonon_cross_section_at_300_K_cm²": {"HSE06": 8.6e-22, "DD-r²SCAN": 1.7e-20, "HISS": 2.2e-21, "r²SCAN": 1.5e-22}, "its_range_among_the_hybrids_in_decades": 1.3, "in_HSE06": {"coupling_eV_per_u½Å": 0.019, "coupling_taken_at": "Fe_Ga–H_i(+2)", "Sommerfeld_factor_at_300_K": 1.4e-05, "coefficient_at_300_K_cm³_per_s": 5.2e-15, "cross_section_cm²": {"150 K": 7.3e-24, "450 K": 1e-20}, "its_activation_energy_near_300_K_eV": 0.17}}, "agreement_between_methods": {"the_level_lies": {"in the gap's lower half": "HSE06, DD-r²SCAN, HISS and r²SCAN"}, "the_lower_barrier_on_the_curves_is": {"the hole's": "HSE06, DD-r²SCAN, HISS and r²SCAN"}, "the_electron's_capture_is": {"inverted": "HSE06, DD-r²SCAN, HISS and r²SCAN"}, "the_hole's_capture_is": {"not inverted": "HSE06, DD-r²SCAN, HISS and r²SCAN"}, "range_of_λ_among_the_hybrids_as_percent_of_its_mean": 11}, "atoms_in_HSE06": {"orbital_that_takes_the_carrier": "By Löwdin's projections at x = 0.5 and one k-point, which can make like atoms differ, it has 26% on Fe1 (mostly d), 17% on O3 (mostly p), 16% on O4 (mostly p), 13% on O5 (mostly p) and 13% on O6 (mostly p), and 2% on the half of the atoms that is furthest from the defect.", "bonds_and_near_distances_that_change_most_Å_from_+2_to_+1": ["O5–Fe1 1.954 → 2.124", "O6–Fe1 1.959 → 2.126", "Ga4–O3 2.058 → 1.955", "O3–Fe1 1.814 → 1.917", "O4–Fe1 1.816 → 1.916", "O4–Ga3 2.056 → 1.956"], "columns": "atom | place at x = 0, in Å from the defect's middle | move to x = 1, in Å | moments at x = 0 and 1, in μB | Bader charges likewise", "nearest_atoms": ["H1 | -1.17 0.00 0.41 | 0.05 0.00 0.01 | 0.00 0.00 | 0.64 0.64", "Fe1 | 1.17 0.00 -0.41 | 0.04 0.00 -0.07 | 3.52 4.22 | 2.02 1.96", "O1 | -1.00 0.00 -0.61 | 0.05 0.00 0.00 | 0.06 0.05 | -1.33 -1.34", "O2 | -1.38 0.00 1.83 | 0.03 0.00 -0.01 | 0.00 0.00 | -1.34 -1.34", "O3 | 1.35 1.39 -1.56 | 0.04 0.14 -0.06 | 0.09 0.16 | -1.17 -1.31", "O4 | 1.35 -1.39 -1.56 | 0.04 -0.14 -0.05 | 0.09 0.16 | -1.17 -1.31", "O5 | 0.91 -1.42 0.91 | 0.02 -0.11 0.06 | 0.00 0.07 | -1.25 -1.34", "O6 | 0.91 1.42 0.91 | 0.02 0.11 0.06 | 0.00 0.07 | -1.26 -1.34", "O7 | 3.05 0.00 0.25 | -0.01 0.00 -0.01 | 0.15 0.13 | -1.30 -1.33", "Ga1 | -1.95 1.60 -1.10 | 0.03 -0.01 0.00 | 0.00 0.00 | 1.98 1.98", "Ga2 | -1.94 -1.60 -1.10 | 0.03 0.00 0.01 | 0.00 0.00 | 1.98 1.98", "Ga3 | 1.07 -3.07 -0.41 | 0.01 0.01 -0.01 | 0.01 0.01 | 2.05 2.06", "Ga4 | 1.06 3.07 -0.41 | 0.01 -0.02 -0.02 | 0.01 0.01 | 2.05 2.06"]}, "curves_in_HSE06": {"columns": "x | Q in u½Å | the cell's energy in eV above its own minimum, of Fe_Ga–H_i(+2) | of Fe_Ga–H_i(+1). Brackets mark a point that the curve leaves out, as one charge's electrons are changing their state there or before it, and a dash one that wasn't obtained.", "points": ["-1.54 | -3.01 | 2.634 | (6.588)", "-1.18 | -2.30 | 1.429 | 4.956", "-0.81 | -1.58 | 0.627 | 3.290", "-0.43 | -0.84 | 0.164 | 1.974", "0.00 | 0.00 | 0.000 | 0.927", "0.25 | 0.49 | 0.049 | 0.510", "0.50 | 0.98 | 0.184 | 0.222", "0.75 | 1.46 | 0.388 | 0.054", "1.00 | 1.95 | (0.618) | 0.000", "1.40 | 2.73 | (0.806) | 0.132", "1.86 | 3.62 | – | 0.588", "2.33 | 4.55 | – | 1.388", "2.85 | 5.56 | – | 2.587"]}, "host_crystal": {"primitive_cell_Å": ["0.0000 3.0398 0.0000", "-1.3888 0.0000 5.6410", "6.1283 -1.5199 0.0022"], "supercell_matrix": [[-2, -2, -1], [-4, 1, 0], [1, -1, -2]], "nearest_image_Å": 12.6, "means_over_directions_in_r²SCAN": {"optical_permittivity": 3.78, "static_permittivity": 11.0, "mean_longitudinal_optical_phonon_meV": 80}, "masses_of_one_band_and_valley_in_HSE06": {"electron": {"density_of_states": 0.27, "harmonic_mean": 0.27}, "hole": {"density_of_states": 3.7, "harmonic_mean": 3.6}}}, "notes_on_the_results": {"notes_with_values_in_HSE06_unless_they_name_another_method": ["In the search for starts this pair at +2 lay above its separated parts at every Fermi level, so there it isn't bound, and would last only while they can't move."]}, "run_times": ["HSE06 relaxation and search for lower electronic states in our DFT code, 3 runs (171 atoms): 38 to 57 s each on one H100.", "HSE06 in our DFT code: both charges' relaxations, the points of both curves, and the searches for lower electronic states (171 atoms): 346 s on one H100.", "HSE06 relaxation of the perfect supercell, and band edges in the primitive cell, in our DFT code (170 atoms): 19 s on one H200.", "HSE06 electron–phonon couplings with the band edges in our DFT code (171 atoms): 215 s on one H100.", "DD-r²SCAN in our DFT code: both charges' relaxations, the points of both curves, and the searches for lower electronic states (171 atoms): 386 s on one H100.", "DD-r²SCAN relaxation of the perfect supercell, and band edges in the primitive cell, in our DFT code (170 atoms): 17 s on one H200.", "HISS in our DFT code: both charges' relaxations, the points of both curves, and the searches for lower electronic states (171 atoms): 370 s on one H100.", "HISS relaxation of the perfect supercell, and band edges in the primitive cell, in our DFT code (170 atoms): 51 s on one H200.", "r²SCAN in our DFT code: both charges' relaxations, the points of both curves, and the searches for lower electronic states (171 atoms): 1,674 s on 32 vCPUs (AMD EPYC 9755).", "r²SCAN relaxation of the perfect supercell, and band edges in the primitive cell, in our DFT code (170 atoms): 20 s on 32 vCPUs (AMD EPYC)."]}